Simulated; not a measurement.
{"formula": "LaNi", "space_group": "Cmcm", "property": "relaxed structure and ground state", "method": {"name": "rev-vdW-DF2", "program": "VASP 6.6.1", "in_general": "The crystal is relaxed with density functional theory in VASP, a plane-wave PAW code, using rev-vdW-DF2, a nonlocal van der Waals functional, with spin. DFT starts from a learned potential's guess (PET-MAD or PET-OMat) where that lies near the starting structure, and from the starting structure too where the guess goes far. A few collinear magnetic orders are tried wherever a moment survives, and the relaxation keeps the starting symmetry unless such an order lowers it. All this is at 0 K, for perfectly ordered crystals, without zero-point energy, spin–orbit coupling or a Hubbard U. VASP gives the energies, forces and stresses, and our own optimiser moves the atoms and the cell, with the stress corrected for the finite cutoff."}, "structure": {"cell": {"a": 3.822, "b": 10.751, "c": 4.355}, "sites": [["La", "4c", 0, 0.1344, 0.25], ["Ni", "4c", 0, 0.422, 0.25]], "relaxed_in": "rev-vdW-DF2", "starting_structure": "a calculated one from the Materials Project", "before_relaxation": {"space_group": "Cmcm", "cell": {"a": 3.81, "b": 10.904, "c": 4.363}, "sites": [["La", "4c", 0, 0.1335, 0.25], ["Ni", "4c", 0, 0.4272, 0.25]]}}, "values": {"volume_Å3_per_atom": 22.37, "density_g_per_cm3": 7.33, "formation_energy_eV_per_atom": -0.358, "band_gap_eV": 0.0, "magnetic_order": "none"}, "notes_on_the_results": {"notes": ["Relaxed LaNi: space group Cmcm, 4 atoms in the primitive cell, 22.37 Å³ per atom, 7.33 g/cm³", "Neighbours: La has 7 Ni (4 at 2.96, 2 at 2.98 and 1 at 3.09 Å) and 8 La (2 at 3.62 and 6 at 3.82 Å). Ni has 2 Ni at 2.75 Å and 7 La (4 at 2.96, 2 at 2.98 and 1 at 3.09 Å).", "Formation energy: −0.358 eV per atom, from double hcp La (space group P6_3/mmc) and ferromagnetic fcc Ni (space group Fm-3m).", "Magnetism: no moments. No lower state came from starting with parallel or opposed spins.", "Band gap (rev-vdW-DF2): none, so it is a metal. The density of states at the Fermi level, averaged over about 0.1 eV, is 0.80 per eV per atom."]}, "run_times": {"this_calculation": ["VASP, rev-vdW-DF2 single point, 11 runs (light settings): from 49 s (4 atoms, 288 k-points) to 9.1 min (8 atoms, 144 k-points, spin-polarised) on 16 vCPUs, summing to 33 min.", "The learned potential PET-OMat, finite-difference Hessian to precondition DFT's relaxation, 2 runs (4 atoms): 10 to 12 s each on 4 vCPUs (AMD EPYC).", "VASP, rev-vdW-DF2 relaxation, 2 runs (4 atoms, 5 steps): 9.2 min (200 k-points) and 11 min (1,200 k-points) on 16 vCPUs.", "VASP, rev-vdW-DF2 single point with band energies (4 atoms, 480 k-points, bands at 238 k-points): 3.0 min on 16 vCPUs (Intel Xeon).", "Together these used 15 vCPU-hours."]}}